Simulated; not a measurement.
{"formula": "BiTeSe", "space_group": "C2/m", "property": "Seebeck coefficient against doping and temperature", "of": {"carriers": "electrons"}, "method": {"name": "Boltzmann equation at a constant relaxation time, on r²SCAN's bands with spin–orbit coupling and without rVV10", "program": "The DFT code and BoltzTraP2 26.3.1", "known_error": "In our tests on six undoped semimetals at 300 K, it had the wrong sign in four, and missed the measured coefficients by 9 to 177 μV/K. In later tests with the DFT code on ScAs and WSi₂, whose bands overlap by over 1 eV, it had the right signs, and missed their small coefficients by up to 7 μV/K. In our tests on 18 doped crystals with gaps under 1 eV in r²SCAN, it missed 76 measured coefficients by 24 μV/K in the median, and nine in ten by under 100."}, "notes": ["BoltzTraP2 interpolated the bands from 553 k-points that symmetry leaves distinct, and misses further points near the edges by about 1 meV.", "Each mass is that of one parabolic band with as many electrons and the same conductivity or Seebeck coefficient. Those are of the electrons alone, and count the undoped crystal's own among them.", "The values without an axis are for grains of all orientations side by side. In so low a symmetry the axes are the conductivity's principal ones, which are found anew at each doping and temperature.", "While one sign of carrier conducts, the coefficient depends on how the relaxation time changes with energy, and not on its length. The second set of values has scattering in proportion to the density of states, which in doped crystals missed measurements by more, nearly always falling short, and sometimes had the wrong sign.", "Doping only moves the Fermi level in the static crystal's bands, which is crude at 10²¹ per cm³. Phonon drag and polarons are left out, and whether the crystal can be so doped or so heated isn't calculated.", "The remaining notes are on the crystal's structure and ground state.", "The ground state's two gaps alone don't show whether spin–orbit coupling has inverted the bands.", "Without spin–orbit coupling, the gap in r²SCAN+rVV10 of a compound of Pb, Bi or Po can be far wider than the real one, as it is in PbTe and Bi₂Te₃.", "With spin–orbit coupling a gap in r²SCAN+rVV10 is usually too narrow, unless the bands are inverted, so it needn't be nearer the real one than the gap without."], "caution": "Some of these results are doubtful; see the notes after them.", "values": {"net_doping_per_cm3": [1e+18, 1e+19, 1e+20, 1e+21], "seebeck_coefficient_microvolt_per_K": {"300 K": [21, -175, -117, -20], "600 K": [23, -32, -177, -42], "900 K": [-7, -22, -124, -61]}, "seebeck_coefficient_with_scattering_by_density_of_states_microvolt_per_K": {"300 K": [-36, -110, -27, -21], "600 K": [-53, -68, -85, -40], "900 K": [-75, -79, -102, -54]}, "seebeck_coefficient_by_axis_microvolt_per_K": {"best conducting": {"300 K": [130, -219, -124, -20], "600 K": [-174, -201, -200, -43], "900 K": [-174, -180, -198, -62]}, "second": {"300 K": [-145, -113, -97, -19], "600 K": [175, 132, -121, -40], "900 K": [144, 133, 6, -60]}, "third": {"300 K": [116, -144, -108, -17], "600 K": [169, 117, -138, -34], "900 K": [157, 145, 4, -50]}}, "conductivity_over_relaxation_time_1e18_per_ohm_m_s": {"300 K": [0.42, 0.85, 7.1, 63], "600 K": [2.9, 3.0, 7.5, 61], "900 K": [8.2, 8.2, 11, 58]}, "conductivity_over_relaxation_time_by_axis_1e18_per_ohm_m_s": {"best conducting": {"300 K": [0.55, 1.4, 14, 140], "600 K": [3.8, 4.4, 15, 140], "900 K": [12, 12, 20, 130]}, "second": {"300 K": [0.49, 0.82, 4.2, 28], "600 K": [3.3, 3.1, 4.5, 28], "900 K": [8.0, 7.8, 7.2, 27]}, "third": {"300 K": [0.22, 0.35, 2.7, 18], "600 K": [1.7, 1.6, 2.7, 17], "900 K": [4.6, 4.5, 4.3, 16]}}, "undoped_seebeck_coefficient_microvolt_per_K": {"300 K": 79, "600 K": 29, "900 K": -6}, "undoped_seebeck_coefficient_with_scattering_by_density_of_states_microvolt_per_K": {"300 K": -6, "600 K": -51, "900 K": -75}, "undoped_seebeck_coefficient_by_axis_microvolt_per_K": {"best conducting": {"300 K": 179, "600 K": -170, "900 K": -173}, "second": {"300 K": -94, "600 K": 179, "900 K": 145}, "third": {"300 K": 165, "600 K": 174, "900 K": 159}}, "undoped_conductivity_over_relaxation_time_1e18_per_ohm_m_s": {"300 K": 0.42, "600 K": 2.9, "900 K": 8.2}, "undoped_conductivity_over_relaxation_time_by_axis_1e18_per_ohm_m_s": {"best conducting": {"300 K": 0.58, "600 K": 3.8, "900 K": 12}, "second": {"300 K": 0.45, "600 K": 3.4, "900 K": 8.0}, "third": {"300 K": 0.23, "600 K": 1.7, "900 K": 4.6}}, "undoped_carriers_of_each_sign_per_cm3": {"300 K": 2.2e+18, "600 K": 2.1e+19, "900 K": 6.7e+19}, "fermi_level_above_the_conduction_band_bottom_eV": {"300 K": [-0.02, 0.02, 0.14, 0.39], "600 K": [-0.01, 0.01, 0.1, 0.39], "900 K": [0.01, 0.02, 0.08, 0.38]}, "conductivity_mass_in_electron_masses": {"300 K": [0.34, 0.36, 0.4, 0.45], "600 K": [0.39, 0.39, 0.39, 0.46], "900 K": [0.41, 0.41, 0.41, 0.48]}, "seebeck_mass_in_electron_masses": {"300 K": [0.47, 0.5, 0.94, 0.66], "600 K": [0.84, 0.85, 1.0, 0.7], "900 K": [0.95, 0.95, 0.97, 0.7]}, "highest_power_factor_over_relaxation_time_1e10_W_per_m_K2_s": {"300 K": 16, "600 K": 34, "900 K": 42}, "doping_at_that_power_factor_per_cm3": {"300 K": 3e+20, "600 K": 3e+20, "900 K": 4e+20}, "seebeck_coefficient_at_that_power_factor_microvolt_per_K": {"300 K": -92, "600 K": -132, "900 K": -127}, "with_a_coefficient_of_at_least_100_microvolt_per_K": {"highest_power_factor_over_relaxation_time_1e10_W_per_m_K2_s": {"300 K": 16}, "doping_at_that_power_factor_per_cm3": {"300 K": 2e+20}, "seebeck_coefficient_at_that_power_factor_microvolt_per_K": {"300 K": -101}}, "gap_of_these_bands_eV": 0.07}, "structure": {"cell": {"a": 11.314, "b": 4.32, "c": 9.125, "beta": 123.33}, "sites": [["Bi", "4i", 0.2113, 0, 0.1636], ["Te", "4i", 0.1356, 0, 0.5383], ["Se", "4i", 0.4224, 0, 0.111]], "relaxed_in": "r²SCAN+rVV10", "starting_structure": "a calculated one from the Alexandria database"}, "ground_state": {"method": "r²SCAN+rVV10", "program": "dft", "energy_above_hull_meV_per_atom": 43, "magnetic_order": "none"}, "notes_on_the_results": {"notes": ["The undoped crystal's own electrons and holes change the coefficient by 10 μV/K or more up to 10¹⁹ per cm³ at 300 K, up to 10²⁰ at 600 K and up to 10²⁰ at 900 K, and the second set's often at heavier doping and lower temperature too. Those values, of which some even have their sign reversed, hang on the gap, and on giving electrons and holes the same relaxation time. r²SCAN usually makes a gap too narrow. HSE06 gives these bands a gap of 0.04 eV.", "The bands have a gap of 0.07 eV, against a gap of 0.32 eV without spin–orbit coupling. A narrow gap or an overlap can change much with the method, and these results with it.", "Within 0.3 eV of their bottom, the conduction bands have minima at a point near k = (0.94, 0, −0.43) (2 valleys), at a point near k = (1, 0.23, −0.24) (4 valleys, 0.16 eV higher) and at a point near k = (0.99, 0.34, −0.5) (2 valleys, 0.17 eV higher). Here k is in the reciprocal axes of the conventional cell. Valleys with a barrier of under 15 meV between them count as one.", "The undoped values hang on the gap, and the coefficient above all on the assumption that electrons and holes have the same relaxation time. At 300 and 600 K the two sets disagree even in its sign, so the bands alone don't settle it.", "The highest power factor is sought among the dopings of 10¹⁷ to 10²¹ per cm³ that give the coefficient the carriers' own sign, and leave the Fermi level within 0.5 eV of the gap. At 300 K its coefficient is under 100 μV/K in size, so the carriers' own conduction of heat would leave a poor thermoelectric."]}, "run_times": {"this_property": ["r²SCAN single point, 2 runs (6 atoms): 9 s (48 k-points) and 15 s (240 k-points) on 4 vCPUs (AMD EPYC).", "r²SCAN single point with band energies (6 atoms, 144 k-points, bands at 182 k-points): 11 s on 16 vCPUs (AMD EPYC).", "r²SCAN single point with band energies, 3 runs (6 atoms, 144 k-points): from 10 s (bands at 22 k-points) to 15 s (bands at 51 k-points) on 4 vCPUs (AMD EPYC), summing to 40 s.", "r²SCAN+SOC single point with band energies, 3 runs (6 atoms, 108 k-points): from 14 s (bands at 69 k-points) to 47 s (bands at 249 k-points) on 16 vCPUs, summing to 1.7 min.", "BoltzTraP2, band interpolation and Boltzmann transport (6 atoms, 6 bands, 553 irreducible k-points): 8 s on 4 vCPUs (AMD EPYC).", "BoltzTraP2, band interpolation and search for valleys (6 atoms, 6 bands, 553 irreducible k-points): 6 s on 4 vCPUs (AMD EPYC).", "Together these used 36 vCPU-minutes."]}}